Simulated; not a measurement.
{"formula": "Ca3Au4Ge2", "space_group": "C2/m", "property": "electric field gradients and quadrupole couplings", "method": {"name": "r²SCAN", "program": "dft", "known_error": "These runs use's own PAW data, which differ from the ground state's."}, "notes": ["The gradients are for atoms at rest. Vzz is the tensor's principal value of largest size. A coupling is the size of eQVzz/h, for the isotope's tabulated quadrupole moment Q (Stone, IAEA, INDC(NDS)-0833, 2021). A site's number counts its element's sites in the structure's order.", "Spin–orbit coupling is left out, which can move the gradients at and beside Au. In our tests it moved some heavy elements' by next to nothing, and Bi's in Bi₂Se₃ by over half."], "caution": "Some of these results are doubtful; see the notes after them.", "values": {"sites": {"Ca1": {"Vzz_1e21_V_per_m2": -1.49, "asymmetry": 0.46, "isotope": "43Ca", "quadrupole_coupling_size_MHz": 1.47, "highest_NQR_line_MHz": 0.308}, "Ca2": {"Vzz_1e21_V_per_m2": 0.69, "asymmetry": 0.01, "isotope": "43Ca", "quadrupole_coupling_size_MHz": 0.68, "highest_NQR_line_MHz": 0.146}, "Au1": {"Vzz_1e21_V_per_m2": 21.4, "asymmetry": 0.75, "Vzz_axis": "towards a neighbouring Ge", "isotope": "197Au", "quadrupole_coupling_size_MHz": 283, "highest_NQR_line_MHz": 154}, "Au2": {"Vzz_1e21_V_per_m2": 41.1, "asymmetry": 0.4, "Vzz_axis": "at 87° to its shortest bond (to Ge)", "isotope": "197Au", "quadrupole_coupling_size_MHz": 544, "highest_NQR_line_MHz": 279}, "Ge": {"Vzz_1e21_V_per_m2": 11.8, "asymmetry": 0.23, "isotope": "73Ge", "quadrupole_coupling_size_MHz": 56.0, "highest_NQR_line_MHz": 9.29}}}, "structure": {"cell": {"a": 10.68, "b": 4.54, "c": 8.784, "beta": 112.94}, "sites": [["Ca", "2a", 0, 0, 0], ["Ca", "4i", 0.3562, 0, 0.3142], ["Au", "4i", 0.0917, 0, 0.4127], ["Au", "4i", 0.2822, 0, 0.9316], ["Ge", "4i", 0.3499, 0, 0.6812]], "relaxed_in": "r²SCAN", "starting_structure": "a calculated one from the Alexandria database"}, "ground_state": {"method": "r²SCAN", "program": "dft", "energy_above_hull_meV_per_atom": 40, "magnetic_order": "none"}, "notes_on_the_results": {"notes": ["By Löwdin's projections in the DFT code, Au1's d orbitals hold 9.61 electrons, and dxy + dx²−y² − (dxz + dyz)/2 − dz² is −0.03, with z along the axis of Vzz; Au2's d orbitals hold 9.67 electrons, and dxy + dx²−y² − (dxz + dyz)/2 − dz² is −0.04, with z along the axis of Vzz. These counts move charge from anions to cations, so they compare only between sites with like neighbours, and to about 0.03 electron. A positive imbalance makes Vzz more positive, but uneven p orbitals, which aren't counted, often outweigh it.", "The gradient at Au1 and Au2 is less sure than the known error says. Those of linear gold(I) were 11 to 38% too small, and those of square-planar gold(III) up to 1.9 mm/s off, most of all where the measured one is near zero.", "At Ca1, Ca2 and Ge, a coarser mesh of k-points may change the gradient by up to a quarter, or by 0.04 × 10²¹ V/m² where it is small."]}, "run_times": {"this_property": ["r²SCAN single point with electric field gradients (9 atoms, 2,268 k-points): 2.0 min on 16 vCPUs (Intel Xeon).", "r²SCAN single point with electric field gradients on a coarser k-mesh as a check (9 atoms, 980 k-points): 80 s on 4 vCPUs (Intel Xeon).", "r²SCAN single point (9 atoms, 480 k-points): 17 s on 16 vCPUs (AMD EPYC).", "Together these used 41 vCPU-minutes."]}}